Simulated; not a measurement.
{"material": "Mo₀.₅W₀.₅Te₂ on PtTeSe", "family": "stacked monolayers of transition-metal dichalcogenides", "design": {"first": "PtTeSe", "second": "Mo0.5W0.5Te2"}, "what": "The band offsets of one monolayer on another. The barrier for an electron is the second sheet's conduction edge less the first's, and for a hole the first's valence edge less the second's. Where a sheet's two faces are of different elements, the one named last faces the other sheet. A polar sheet's free structure may be given either way up. No sheet's stability was tested. Structures are Cartesian, in Å.", "method": "Each free sheet is relaxed in r²SCAN+rVV10 within its structure type, after a rough relaxation in PBEsol. Its band edges against the vacuum are HSE06's, with r²SCAN's shift by spin–orbit coupling. A slightly strained common cell, relaxed in r²SCAN+rVV10, adds the dipole that joining makes. It stands for a twisted or incommensurate stack, on which the spacing and binding depend. The sheets' mixing of states and screening of each other are left out, as are excitons, and an alloy is one ordered cell. All is in VASP, without spin polarisation.", "check_against_measurements": {"summary": "Five measured barriers for electrons, all between dichalcogenides of Mo, W or Pt, were missed by 0.07 eV on average, and the difference between two that share a sheet by 0.13 eV, against 0.29 for predicting no change. Three are differences of excitons' energies that neglect their binding, so are probably too small (Baranowski 2017, Catanzaro 2023, Zhao 2024), one is converted from a valence offset (Li 2021, with Goryca 2019's gaps), and the only one from tunnelling spectra was missed by 0.26 eV (Zhang 2025). No polar sheet, no sheet of Zr, Hf or Pd, and no gap or binding energy was checked.", "properties": {"barrier for electrons": {"bar": "missed, with only five measured junctions and four independent changes, where it asks for six of each (their error in a change was 0.13 eV, against 0.29 for predicting none)", "least_change_taken_as_resolved": "0.3 eV"}}, "failed": {"barrier for holes": "an error in a change of 1.12 eV, against a bar of 0.35 and 1.07 for predicting no change, mostly through three doubtful measurements among nine"}}, "warnings": ["The telluride alloy is in its prismatic form. Grown crystals with over about 8% of W are distorted semimetals instead (Rhodes et al., arXiv:1610.02480)."], "first": {"name": "PtTeSe", "formula": "PtTeSe", "structure_type": "octahedra, like CdI₂", "edges_against_the_facing_vacuum_eV": {"r2SCAN": {"valence": -5.848, "conduction": -4.722}, "HSE06": {"valence": -5.997, "conduction": -4.565}, "HSE06_with_spin_orbit_shift": {"valence": -5.727, "conduction": -4.596}}, "edges_in_this_cell's_zone": ["Γ", "0.82 Å⁻¹ from Γ"], "gap_eV": 1.131, "least_direct_gap_eV": 1.656, "vacuum_rise_from_far_to_facing_side_eV": 0.883, "before_relaxing": {"symbols": ["Se", "Pt", "Te"], "cell": [[3.6608, 0.0, 0.0], [-1.8304, 3.170346, 0.0], [0.0, 0.0, 17.188142]], "positions": [[-0.0, 2.113564, 7.0], [0.0, 0.0, 8.444454], [1.8304, 1.056782, 10.188142]]}, "relaxed": {"symbols": ["Se", "Pt", "Te"], "cell": [[3.832608, 0.0, 0.0], [-1.916304, 3.319136, 0.0], [0.0, 0.0, 16.727501]], "positions": [[-0.0, 2.212757, 7.0], [-0.0, 0.0, 8.309944], [1.916304, 1.106379, 9.727501]]}}, "second": {"name": "Mo0.5W0.5Te2", "formula": "MoWTe4", "structure_type": "trigonal prisms, with the metals ordered in a 2×2 cell", "edges_against_the_facing_vacuum_eV": {"r2SCAN": {"valence": -4.936, "conduction": -3.776}, "HSE06": {"valence": -5.115, "conduction": -3.632}, "HSE06_with_spin_orbit_shift": {"valence": -4.917, "conduction": -3.631}}, "edges_in_this_cell's_zone": ["K", "K"], "gap_eV": 1.286, "least_direct_gap_eV": 1.286, "vacuum_rise_from_far_to_facing_side_eV": 0.0, "before_relaxing": {"symbols": ["Te", "Mo", "Te", "Te", "Mo", "Te", "Te", "W", "Te", "Te", "W", "Te"], "cell": [[7.1788, 0.0, 0.0], [-3.5894, 6.217023, 0.0], [0.0, 0.0, 17.58497]], "positions": [[0.0, 2.072341, 7.0], [0.0, 0.0, 8.792485], [0.0, 2.072341, 10.58497], [-1.7947, 5.180853, 7.0], [-1.7947, 3.108512, 8.792485], [-1.7947, 5.180853, 10.58497], [3.5894, 2.072341, 7.0], [3.5894, 0.0, 8.792485], [3.5894, 2.072341, 10.58497], [1.7947, 5.180853, 7.0], [1.7947, 3.108512, 8.792485], [1.7947, 5.180853, 10.58497]]}, "relaxed": {"symbols": ["Te", "Mo", "Te", "Te", "Mo", "Te", "Te", "W", "Te", "Te", "W", "Te"], "cell": [[7.086138, -5.8e-05, 0.0], [-3.543119, 6.136863, 0.0], [0.0, 0.0, 17.595592]], "positions": [[-0.000896, 2.045103, 7.0], [0.002971, 0.001715, 8.797796], [-0.000896, 2.045103, 10.595592], [-1.772456, 5.113535, 7.0], [-1.768588, 3.070147, 8.797796], [-1.772456, 5.113535, 10.595592], [3.544124, 2.046201, 7.002349], [-0.003405, 6.134897, 8.797796], [3.544124, 2.046201, 10.593243], [1.772564, 5.114632, 7.002349], [1.768154, 3.066465, 8.797796], [1.772564, 5.114632, 10.593243]]}}, "alignment": "type II, with electrons in PtTeSe and holes in Mo₀.₅W₀.₅Te₂, 0.65 eV apart", "barriers_from_first_into_second_eV": {"electron": 0.634, "hole": -0.479}, "stack": {"principal_strains": [[0.0129, 0.0129], [-0.0124, -0.0124]], "spacing_A": 3.579, "rigid_binding_meV_per_A2": 16.84, "rise_of_second_sheet_by_the_dipole_eV": -0.331, "before_relaxing": {"symbols": ["Se", "Pt", "Te", "Se", "Pt", "Te", "Se", "Pt", "Te", "Se", "Pt", "Te", "Se", "Pt", "Te", "Se", "Pt", "Te", "Se", "Pt", "Te", "Se", "Pt", "Te", "Se", "Pt", "Te", "Se", "Pt", "Te", "Se", "Pt", "Te", "Se", "Pt", "Te", "Se", "Pt", "Te", "Te", "Mo", "Te", "Te", "Mo", "Te", "Te", "W", "Te", "Te", "W", "Te", "Te", "Mo", "Te", "Te", "Mo", "Te", "Te", "W", "Te", "Te", "W", "Te", "Te", "Mo", "Te", "Te", "Mo", "Te", "Te", "W", "Te", "Te", "W", "Te", "Te", "Mo", "Te", "Te", "Mo", "Te", "Te", "W", "Te", "Te", "W", "Te"], "cell": [[13.996689, 0.0, 0.0], [6.998344, 12.121371, 0.0], [0.0, 0.0, 23.752093]], "positions": [[12.381686, 9.634936, 9.727501], [10.766683, 11.188958, 8.417557], [10.22835, 9.013327, 7.0], [16.150025, 8.702523, 9.727501], [14.535023, 10.256545, 8.417557], [13.996689, 8.080914, 7.0], [5.921675, 7.77011, 9.727501], [18.303362, 9.324131, 8.417557], [17.765028, 7.148501, 7.0], [9.690015, 6.837697, 9.727501], [8.075013, 8.391718, 8.417557], [7.536679, 6.216087, 7.0], [13.458354, 5.905284, 9.727501], [11.843352, 7.459305, 8.417557], [11.305018, 5.283674, 7.0], [3.230005, 4.97287, 9.727501], [15.611691, 6.526892, 8.417557], [15.073358, 4.351261, 7.0], [6.998344, 4.040457, 9.727501], [5.383342, 5.594479, 8.417557], [4.845008, 3.418848, 7.0], [10.766684, 3.108044, 9.727501], [9.151681, 4.662066, 8.417557], [8.613347, 2.486435, 7.0], [14.535023, 2.175631, 9.727501], [12.920021, 3.729653, 8.417557], [12.381687, 1.554022, 7.0], [4.306673, 1.243218, 9.727501], [2.691671, 2.797239, 8.417557], [2.153337, 0.621609, 7.0], [8.075013, 0.310805, 9.727501], [6.46001, 1.864826, 8.417557], [12.92002, 11.810566, 7.0], [18.841696, 11.499762, 9.727501], [10.22835, 0.932413, 8.417557], [16.68836, 10.878153, 7.0], [8.613346, 10.567349, 9.727501], [0.0, 0.0, 8.417557], [6.46001, 9.94574, 7.0], [5.558758, 5.221574, 16.752093], [3.809172, 6.227298, 14.954297], [5.558758, 5.221574, 13.156501], [9.057931, 5.221575, 16.752093], [7.308344, 6.227297, 14.954297], [9.057931, 5.221575, 13.156501], [3.809172, 2.189006, 16.749744], [9.057931, 3.204169, 14.954297], [3.809172, 2.189006, 13.15885], [7.308344, 2.189007, 16.749744], [5.558758, 3.204169, 14.954297], [7.308344, 2.189007, 13.15885], [12.557102, 5.221574, 16.752093], [10.807516, 6.227298, 14.954297], [12.557102, 5.221574, 13.156501], [16.056275, 5.221575, 16.752093], [14.306689, 6.227297, 14.954297], [16.056275, 5.221575, 13.156501], [10.807517, 2.189006, 16.749744], [16.056275, 3.204169, 14.954297], [10.807517, 2.189006, 13.15885], [14.306689, 2.189007, 16.749744], [12.557103, 3.204169, 14.954297], [14.306689, 2.189007, 13.15885], [9.05793, 11.28226, 16.752093], [7.308344, 12.287983, 14.954297], [9.05793, 11.28226, 13.156501], [12.557103, 11.28226, 16.752093], [10.807516, 12.287982, 14.954297], [12.557103, 11.28226, 13.156501], [7.308344, 8.249692, 16.749744], [12.557103, 9.264854, 14.954297], [7.308344, 8.249692, 13.15885], [10.807516, 8.249693, 16.749744], [9.05793, 9.264855, 14.954297], [10.807516, 8.249693, 13.15885], [16.056274, 11.28226, 16.752093], [14.306688, 12.287983, 14.954297], [16.056274, 11.28226, 13.156501], [19.555447, 11.28226, 16.752093], [17.805861, 12.287982, 14.954297], [19.555447, 11.28226, 13.156501], [14.306689, 8.249692, 16.749744], [19.555447, 9.264854, 14.954297], [14.306689, 8.249692, 13.15885], [17.805861, 8.249693, 16.749744], [16.056275, 9.264855, 14.954297], [17.805861, 8.249693, 13.15885]]}, "relaxed": {"symbols": ["Se", "Pt", "Te", "Se", "Pt", "Te", "Se", "Pt", "Te", "Se", "Pt", "Te", "Se", "Pt", "Te", "Se", "Pt", "Te", "Se", "Pt", "Te", "Se", "Pt", "Te", "Se", "Pt", "Te", "Se", "Pt", "Te", "Se", "Pt", "Te", "Se", "Pt", "Te", "Se", "Pt", "Te", "Te", "Mo", "Te", "Te", "Mo", "Te", "Te", "W", "Te", "Te", "W", "Te", "Te", "Mo", "Te", "Te", "Mo", "Te", "Te", "W", "Te", "Te", "W", "Te", "Te", "Mo", "Te", "Te", "Mo", "Te", "Te", "W", "Te", "Te", "W", "Te", "Te", "Mo", "Te", "Te", "Mo", "Te", "Te", "W", "Te", "Te", "W", "Te"], "cell": [[13.996689, 0.0, 0.0], [6.998344, 12.121371, 0.0], [0.0, 0.0, 23.894867]], "positions": [[12.382082, 9.631054, 9.688378], [10.768617, 11.186548, 8.396707], [10.227643, 9.010578, 7.005037], [16.150509, 8.704882, 9.688076], [14.534934, 10.255519, 8.400693], [13.997664, 8.080956, 7.007716], [5.917973, 7.766457, 9.685751], [18.300715, 9.321976, 8.395882], [17.767626, 7.147391, 7.00361], [9.689108, 6.836695, 9.686213], [8.074048, 8.389608, 8.394709], [7.535872, 6.214713, 7.0], [13.466095, 5.910584, 9.682], [11.844199, 7.46182, 8.398541], [11.303054, 5.285423, 7.004528], [3.240655, 4.972348, 9.68246], [15.612223, 6.528179, 8.397971], [15.075769, 4.352912, 7.006102], [6.9995, 4.042091, 9.68975], [5.385244, 5.593128, 8.395207], [4.848296, 3.420136, 7.002364], [10.764089, 3.119264, 9.678377], [9.15042, 4.663858, 8.394871], [8.610876, 2.489658, 7.00288], [14.539311, 2.175554, 9.667596], [12.920074, 3.732987, 8.393568], [12.37885, 1.555513, 7.006216], [4.31145, 1.235518, 9.680486], [2.695028, 2.796942, 8.393622], [2.155505, 0.620504, 7.006221], [8.069497, 0.314505, 9.685635], [6.461607, 1.864976, 8.396579], [12.920293, 11.810697, 7.006709], [18.831662, 11.501906, 9.674731], [10.225419, 0.933451, 8.395549], [16.687092, 10.878357, 7.006846], [8.608071, 10.556951, 9.676386], [-0.001415, -0.001941, 8.391585], [6.459168, 9.941317, 7.004106], [5.559073, 5.223541, 16.888388], [3.807581, 6.227007, 15.073154], [5.555902, 5.225296, 13.25121], [9.056863, 5.222575, 16.888885], [7.308612, 6.226447, 15.071022], [9.057195, 5.218589, 13.252371], [3.811106, 2.189465, 16.88949], [9.056446, 3.203053, 15.073483], [3.803622, 2.196489, 13.266664], [7.307886, 2.187446, 16.885903], [5.55993, 3.207077, 15.072542], [7.30779, 2.185663, 13.255527], [12.555099, 5.224807, 16.892722], [10.804323, 6.227825, 15.074294], [12.548931, 5.217127, 13.262575], [16.055792, 5.225823, 16.892157], [14.301682, 6.228279, 15.076706], [16.04557, 5.224845, 13.261115], [10.8046, 2.186476, 16.890428], [2.058496, 3.208955, 15.082188], [10.80839, 2.176257, 13.269966], [14.306347, 2.188775, 16.894003], [12.552463, 3.204318, 15.083721], [14.302253, 2.187511, 13.282696], [9.06108, 11.282658, 16.894334], [0.312868, 0.165298, 15.087889], [9.063967, 11.293786, 13.26925], [12.558986, 11.283263, 16.890049], [3.813636, 0.170231, 15.079472], [12.558544, 11.288809, 13.253742], [7.309708, 8.246986, 16.88681], [12.55746, 9.267486, 15.071809], [7.31544, 8.251798, 13.258775], [10.808442, 8.248763, 16.886345], [9.060758, 9.266799, 15.075277], [10.808791, 8.251733, 13.256061], [16.055024, 11.281372, 16.890585], [7.310428, 0.165219, 15.07319], [16.061342, 11.278226, 13.255466], [19.55527, 11.280662, 16.894867], [10.808116, 0.160439, 15.081131], [19.565661, 11.281448, 13.271204], [14.305922, 8.249377, 16.886128], [5.56083, 9.261439, 15.076189], [14.303309, 8.247628, 13.254646], [17.805242, 8.247575, 16.886538], [16.056016, 9.262703, 15.072281], [17.808118, 8.247685, 13.256811]]}}, "run_times": ["r²SCAN+rVV10 relaxation of a free sheet in VASP, on 8×8 k-points (3 atoms): 278 s on 16 vCPUs (AMD EPYC).", "r²SCAN and HSE06 bands of a free sheet in VASP, on 12×12 k-points (3 atoms): 87 s on 16 vCPUs (Intel Xeon).", "r²SCAN bands of a free sheet with spin–orbit coupling in VASP, on 24×24 k-points (3 atoms): 518 s on 16 vCPUs (AMD EPYC).", "r²SCAN+rVV10 relaxation of a free sheet in VASP, on 5×5 k-points (12 atoms): 1,898 s on 16 vCPUs (Intel Xeon).", "r²SCAN and HSE06 bands of a free sheet in VASP, on 6×6 k-points (12 atoms): 557 s on 60 vCPUs (Intel Xeon).", "r²SCAN bands of a free sheet with spin–orbit coupling in VASP, on 6×6 k-points (12 atoms): 683 s on 60 vCPUs (Intel Xeon).", "r²SCAN+rVV10 search for the stack's spacing in VASP, on 2×2 k-points (87 atoms): 2,899 s on 60 vCPUs (AMD EPYC).", "r²SCAN+rVV10 relaxation of the stack in VASP, on 2×2 k-points (87 atoms): 2,758 s on 60 vCPUs (AMD EPYC).", "r²SCAN+rVV10 energy and dipole of the stack in VASP, on 2×2 k-points (87 atoms): 2,041 s on 60 vCPUs (AMD EPYC).", "r²SCAN+rVV10 energy and dipole of the stack's lower sheet in VASP, on 2×2 k-points (39 atoms): 570 s on 60 vCPUs (AMD EPYC).", "r²SCAN+rVV10 energy and dipole of the stack's upper sheet in VASP, on 2×2 k-points (48 atoms): 852 s on 60 vCPUs (AMD EPYC)."]}